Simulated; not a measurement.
{"formula": "CrP2O7", "space_group": "C2", "property": "magnetic ground state among collinear orders", "method": {"name": "r²SCAN+U (U = 1 eV on Cr)", "program": "dft", "known_error": "On oxides and halides with a U in our tests, it told rightly whether a magnet has a net moment or is an antiferromagnet in 158 of 184, missed measured ordered moments by 0.3 μB on average, and gave an order to 10 of 11 that really have none. Its competing phases and elements may have used any of our builds. Put on one zero, their energies agreed within 0.13 meV per atom in nine of ten, but about one magnetic run in fifty ended in another state."}, "notes": ["The moments are spins alone, and a site's is that within a sphere whose radius is about 0.4 of its atom's shortest bond.", "A label such as O4 counts that element's sites, in the structure's order.", "The polarisation is averaged over about 0.1 eV."], "caution": "Some of these results are doubtful; see the notes after them.", "values": {"magnetic_order": "ferromagnetic", "kind_of_order_is_decided_in_this_method": false, "net_moment_μB_per_formula_unit": 2.0, "magnetisation_T": 0.21, "site_moments_μB": {"Cr": 1.78, "O4": -0.04}, "spin_polarisation_at_fermi_level_percent": 100, "whole_band_gap_of_the_insulating_spin_eV": 2.94, "list_of_orders": [{"order": "parallel spins", "energy_meV_per_magnetic_atom": 0}, {"order": "spins opposed in all of the Cr–Cr pairs at 4.45 Å and none at 5.04 Å", "energy_meV_per_magnetic_atom": 4.4}, {"order": "spins opposed in all of the Cr–Cr pairs at 4.45 Å and half at 5.04 Å", "energy_meV_per_magnetic_atom": 7.5}, {"order": "spins opposed in none of the Cr–Cr pairs at 4.45 Å and half at 5.04 Å", "energy_meV_per_magnetic_atom": 8.2}]}, "structure": {"cell": {"a": 6.456, "b": 7.736, "c": 4.452, "beta": 102.37}, "sites": [["Cr", "2a", 0, 0, 0], ["P", "4c", 0.2031, 0.349, 0.413], ["O", "2b", 0, 0.4364, 0.5], ["O", "4c", 0.1326, 0.8274, 0.2895], ["O", "4c", 0.1394, 0.1743, 0.2707], ["O", "4c", 0.2363, 0.9752, 0.8182]], "relaxed_in": "r²SCAN+U (U = 1 eV on Cr)", "starting_structure": "a calculated one from the Alexandria database"}, "ground_state": {"method": "r²SCAN+U", "program": "dft", "energy_above_hull_meV_per_atom": 49}, "notes_on_the_results": {"notes": ["By their coarse meshes of k-points, the list's energies can be several meV off.", "Another structure of this formula, one from the Materials Project in space group P2_1, lies 25 meV per atom below the crystal.", "The magnetic order is undecided, since the lowest states are too close to rank with confidence. One of them has opposed spins and no net moment, and the values are for another.", "This is the lowest state found from 13 collinear starts. The list's distances and energies, per Cr, are from rougher runs with fewer k-points, on the structure relaxed from parallel spins. With the two compared states relaxed and with the full k-points, the best other state of short period lies 4.1 meV per Cr higher. An order that turns over less often, as with two layers up and two down, or unevenly, as with one spin in four, lies closer to parallel spins, at +2.4 meV per Cr with the full k-points, but isn't counted as the best other state. The gap depends on the order: in r²SCAN+U and on the same k-points, another state, with opposed spins and no net moment, has a gap of 0.56 eV. The list leaves out further states, from +9.1 up.", "The electrons with a U may settle in several states, and this is the lowest that a search found in this cell.", "It is a half-metal, with its gap in the minority spin.", "The crystal comes out as a metal with its U, which suits insulators: a U favours moments, and an order of charges or orbitals that would open a gap can be missed."]}}